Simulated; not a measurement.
{"formula": "Sc4Ni3Al16", "space_group": "P4/mmm", "property": "plasma frequency and Fermi velocity", "method": {"name": "r²SCAN", "program": "The DFT code and BoltzTraP2 26.3.1", "known_error": "In our tests on 28 metals, its plasma frequencies missed the measured ones by 13% in the median and were mostly too high, most of all in the magnets Fe and FeSn, at 1.7 and 2.6 times the measured."}, "notes": ["BoltzTraP2 interpolated the bands from 385 irreducible k-points. The sums over the Fermi surface are at 300 K, without spin–orbit coupling. The plasma frequency is Drude's, unscreened. All electrons are taken to have one mean free path λ, which isn't calculated. Correlations that make electrons heavier are left out."], "structure": {"cell": {"a": 5.89, "c": 10.779}, "sites": [["Sc", "4i", 0, 0.5, 0.1898], ["Ni", "1a", 0, 0, 0], ["Ni", "2e", 0, 0.5, 0.5], ["Al", "2g", 0, 0, 0.2158], ["Al", "2h", 0.5, 0.5, 0.1958], ["Al", "4j", 0.2768, 0.2768, 0], ["Al", "8r", 0.2528, 0.2528, 0.378]], "relaxed_in": "r²SCAN", "starting_structure": "a calculated one from the Alexandria database"}, "values": {"plasma_frequency_eV": 3.04, "rms_fermi_velocity_1e5_m_per_s": 4.75, "resistivity_times_mean_free_path_1e-16_ohm_m2": 27.5, "lowest_plasma_frequency_eV": 2.04, "highest_plasma_frequency_eV": 3.43, "resistivity_times_mean_free_path_along_best_axis_1e-16_ohm_m2": 22.3, "resistivity_times_mean_free_path_along_worst_axis_1e-16_ohm_m2": 51.6}, "ground_state": {"method": "r²SCAN", "program": "dft", "energy_above_hull_meV_per_atom": 31, "magnetic_order": "none"}, "notes_on_the_results": {"notes": ["The plasma frequency is 3.43 eV in the ab plane and 2.04 along c, with a root mean square of 3.04. On their own k-mesh, these sums have 0.25 states per eV and atom at the Fermi level.", "The resistivity times λ is 22.3 × 10⁻¹⁶ Ω m² in the ab plane and 51.6 along c, with a harmonic mean of 27.5."]}, "run_times": {"this_property": ["r²SCAN single point with band energies, 7 runs (23 atoms, 128 k-points): from 9 s (bands at 30 k-points) to 29 s (bands at 320 k-points) on 16 vCPUs (AMD EPYC), summing to 2.4 min.", "BoltzTraP2, band interpolation and Boltzmann transport, 4 runs (23 atoms): from 3 s (7 bands, 30 irreducible k-points) to 6 s (8 bands, 385 irreducible k-points) on 4 vCPUs (Intel Xeon), summing to 18 s.", "Together these used 39 vCPU-minutes."]}}